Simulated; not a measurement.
{"formula": "SrAu2Al5", "space_group": "Immm", "property": "plasma frequency and Fermi velocity", "method": {"name": "r²SCAN", "program": "The DFT code and BoltzTraP2 26.3.1", "known_error": "In our tests on 28 metals, its plasma frequencies missed the measured ones by 13% in the median and were mostly too high, most of all in the magnets Fe and FeSn, at 1.7 and 2.6 times the measured."}, "notes": ["BoltzTraP2 interpolated the bands from 244 irreducible k-points. The sums over the Fermi surface are at 300 K, without spin–orbit coupling. The plasma frequency is Drude's, unscreened. All electrons are taken to have one mean free path λ, which isn't calculated. Correlations that make electrons heavier are left out."], "structure": {"cell": {"a": 4.172, "b": 7.441, "c": 10.063}, "sites": [["Sr", "2a", 0, 0, 0], ["Au", "4j", 0.5, 0, 0.2532], ["Al", "2d", 0.5, 0, 0.5], ["Al", "8l", 0, 0.1864, 0.3544]], "relaxed_in": "r²SCAN", "starting_structure": "a calculated one from the Open Quantum Materials Database"}, "values": {"plasma_frequency_eV": 4.89, "rms_fermi_velocity_1e5_m_per_s": 8.23, "resistivity_times_mean_free_path_1e-16_ohm_m2": 18.1, "lowest_plasma_frequency_eV": 4.38, "highest_plasma_frequency_eV": 5.66, "resistivity_times_mean_free_path_along_best_axis_1e-16_ohm_m2": 13.9, "resistivity_times_mean_free_path_along_worst_axis_1e-16_ohm_m2": 23.7}, "ground_state": {"method": "r²SCAN", "program": "dft", "energy_above_hull_meV_per_atom": 14, "magnetic_order": "none"}, "notes_on_the_results": {"notes": ["The plasma frequency is 5.66 eV along a, 4.52 along c and 4.38 along b, with a root mean square of 4.89. On their own k-mesh, these sums have 0.26 states per eV and atom at the Fermi level.", "The resistivity times λ is 13.9 × 10⁻¹⁶ Ω m² along a, 19.3 along c and 23.7 along b, with a harmonic mean of 18.1."]}, "run_times": {"this_property": ["r²SCAN single point with band energies (8 atoms, 288 k-points, bands at 98 k-points): 19 s on 4 vCPUs (AMD EPYC).", "r²SCAN single point with band energies, 2 runs (8 atoms, 288 k-points): 12 s (bands at 244 k-points) and 17 s (bands at 320 k-points) on 16 vCPUs (AMD EPYC).", "BoltzTraP2, band interpolation and Boltzmann transport, 2 runs (8 atoms, 4 bands): 11 s (98 irreducible k-points) and 12 s (244 irreducible k-points) on 4 vCPUs (AMD EPYC).", "Together these used 11 vCPU-minutes."]}}